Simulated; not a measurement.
{"property": "capture of carriers at a defect's level", "host": "hexagonal La₂O₃", "formula": "La2O3", "space_group": "P-3m1", "defect": "a vacancy of O", "symbol": "v_O", "level": "(+2/+1)", "lies_on": "site 2 of O's 2 kinds (4 La at a mean 2.39 Å in the crystal)", "method": "Every value is calculated by DFT, and not measured, in our plane-wave PAW DFT code. Each is under its method's name: the screened hybrid HSE06; DD-r²SCAN, which is r²SCAN with a share of 1/ε∞ = 0.225 of unscreened exact exchange; the middle-range hybrid HISS; or plain r²SCAN, whose gap is too narrow. The cell has 120 sites, on r²SCAN's lattice, with one mean-value k-point and smooth cutoffs centred on 510 eV (HSE06 and HISS) and 540 eV (DD-r²SCAN and r²SCAN). Each charge's start came from a search of many sites, shapes and spins in r²SCAN and HSE06, on an earlier build. HSE06 relaxed those starts. To find two states that a downhill path joins, one charge's structure is then given the other charge and relaxed. Each method relaxed both states at those spins, and followed each along the line through the minima, with closed shells kept unpolarised. Lower electronic states were searched for at both minima's structures, and not at the other points. The points take a looser SCF tolerance than the default, which moved a test's energy by under 0.2 meV. Where the carrier leaves its orbital on the defect, the difference of the two curves is extended as a straight line. Levels have Kumagai and Oba's correction (Phys. Rev. B 89, 195205), and count from that method's own band edges. The ions beyond the cell are added, as a second vibration that a point charge displaces, to the relaxation energies, Huang–Rhys factors, light, barriers and cross-sections. Cross-sections follow Alkauskas, Yan and Van de Walle (Phys. Rev. B 90, 075202), on each method's anharmonic curves. All take HSE06's electron–phonon coupling with the bands within 26 meV of the edge, uncorrected for the cell's charge, and a point charge's Sommerfeld factor at HSE06's harmonic mean mass. That analysis is by our own code. There is no spin–orbit coupling, dispersion term, vibrational entropy or narrowing of the gap by vibrations.", "lab_check": {"result": "This kind missed most of the marks that were set before it was compared with measurements. Only its levels passed. The figures are HSE06's, mostly for Si, Ge and GaN, and no gate oxide or silicon nitride was checked.", "levels": "Passed in HSE06 and DD-r²SCAN, and missed in the other two. 55 of 57 were found, and missed by 0.13 eV on average (10% of the gap), and by up to 0.67. DD-r²SCAN's missed by 0.13, HISS's by 0.18 and r²SCAN's by 0.28. Differences within a host missed by 0.14 eV, which is 90% of their mean size, though those over 0.2 eV had the right sign in 93% of pairs. The only three in oxides (Ga₂O₃ and ZnO) were all about 0.4 eV too shallow (34 to 71% of their depth). HSE06's gaps of GaN and AlN are 8% too narrow, and the other hybrids' 5 to 16% too wide. Oxides' gaps may be further off.", "relaxation_energies": "Missed. 20 were too large by 0.17 eV on average (53% of the measured mean), as an offset and not a factor, and the other hybrids' were larger still. In GaN about 0.07 eV of that comes from how the measured ones are defined. Changes within a host were good to 28%, and those over 0.1 eV had the right sign in 96% of pairs. Ten phonon energies were 37% too low, largely as they leave out the ions beyond the cell.", "light": "Missed. All 16 energies were too low, by 0.45 eV on average (17%; DD-r²SCAN's missed by 12% and HISS's by 11%) and by up to 1.3 in ZnO, though changes over 0.2 eV within a host all had the right sign. Ten widths in GaN were within 11% on average, but their order was unreliable.", "cross_sections": "Missed badly. 30 of 44 got a value. The 16 that release under three times their relaxation energy were off by a median factor of 10, and by up to 10⁵. The other 14 were off by a median factor of about 6,000, and by up to 10¹⁰ or more, nearly all too low, as were all 7 at attractive centres.", "barriers": "Missed. The cross-sections' own had a value for only 11, which missed by 0.02 eV on average, or as much as their size. Of the 16 classical barriers on the curves, 8 were under 0.1 eV, and the rest were 0.12 to 2.3 eV. So a high barrier or a small cross-section here doesn't show that the real capture is slow."}, "known_error": "A random sample, of 69 levels of 25 defects, was repeated in HSE06 in a cell about twice as large, at one k-point. In gaps over 2 eV the levels moved by 0.3% of the gap on average, the relaxation energies by 1.5% of their mean and the barriers by 5% of theirs. In narrower gaps those were 1.3%, 7% and 27%, the last mostly in a few cases. Cross-sections typically moved under twofold, but at worst by over 10⁵ (in Ge). By the later, fuller set of those repeats, about one in nine distances between the minima, and one in seven Huang–Rhys factors, moved by 10% or more. Searching 26 crossings in all coordinates changed their barriers by about 20% of their mean, and lowered 5 by over 0.1 eV. In a small cell, VASP's HSE06 repeated 172 sums of the two relaxation energies to 0.3% of their mean in the wider gaps, and to 0.5% in the narrower. In one more it ended in another electronic state, and was 55% higher. A barrier that rests on an extended curve is rough. Searching 61 defects again, with three times the random moves, found a lower state at 7 of their 183 stable charges (4%).", "definitions": "Q is the mass-weighted distance along the straight line from the higher charge's minimum (x = 0) to the lower's (x = 1). A charge's relaxation energy is its energy at the other's structure above its own minimum. Its phonon energy is from the cell's curvature along Q about that minimum, and its Huang–Rhys factor counts the phonons in its relaxation. A barrier on the curves is the least classical energy at which the two states meet, with the carrier at its band's edge. Tunnelling or a crossing off the line can make a real activation energy far lower, and a repulsive centre's field adds to it. Marcus's is (released − λ)²/4λ, for the mean relaxation energy λ, where the two are within twofold. A capture is inverted if it releases more than the final charge's relaxation energy. Light's energies are vertical ones, between the level and that band's edge. They're given where they lie in the gap and both charges keep the carrier on the defect, and don't show that it glows. A width is at half height, for a Gaussian. It takes one vibration along the line for all those in the cell, and so is narrower than they would give wherever soft and stiff ones both take part. A cross-section is for direct capture by many phonons alone, into one final structure, and is the coefficient over √(3kT/m), with the density-of-states mass. It leaves out capture through excited or hydrogen-like states, other vibrations, Auger capture and light, so a real one can be far larger. The carrier is taken to be in its band, though many oxides trap holes by themselves. A host's atom between the sites, with an empty site beside it, has sometimes just swung aside by about 1 Å, with its bonds whole. A small v is a vacancy.", "notes_with_values_in_HSE06_unless_they_name_another_method": ["In this host HSE06 traps a hole with no defect, about 0.29 eV from its band's edge. So a defect binds one only by as much as its level is deeper than that.", "Some of these results are doubtful; see the notes after them."], "band_gap_eV": {"HSE06": 5.24, "DD-r²SCAN": 6.03, "HISS": 5.89, "r²SCAN": 4.23}, "level_above_valence_band_eV": {"HSE06": 3.79, "DD-r²SCAN": 4.17, "HISS": 4.31, "r²SCAN": 3.02}, "distance_between_the_minima_u½Å": {"HSE06": 3.74, "DD-r²SCAN": 3.69, "HISS": 3.67, "r²SCAN": 3.52}, "longest_move_of_an_atom_Å": {"HSE06": 0.21, "DD-r²SCAN": 0.2, "HISS": 0.2, "r²SCAN": 0.18}, "part_of_each_relaxation_energy_from_ions_beyond_the_cell_eV": 0.31, "states": [{"charge": 2, "net_spin_μB": 0, "structure_in_HSE06": "A 4-fold site of O is empty.", "relaxation_energy_eV": {"HSE06": 1.08, "DD-r²SCAN": 1.1, "HISS": 1.13, "r²SCAN": 0.99}, "phonon_energy_meV": {"HSE06": 22, "DD-r²SCAN": 22, "HISS": 23, "r²SCAN": 22}, "Huang_Rhys_factor": {"HSE06": 40.0, "DD-r²SCAN": 40.0, "HISS": 41.0, "r²SCAN": 36.0}}, {"charge": 1, "net_spin_μB": 1, "structure_in_HSE06": "A 4-fold site of O is empty.", "relaxation_energy_eV": {"HSE06": 1.12, "DD-r²SCAN": 1.17, "HISS": 1.2, "r²SCAN": 1.01}, "phonon_energy_meV": {"HSE06": 22, "DD-r²SCAN": 23, "HISS": 24, "r²SCAN": 22}, "Huang_Rhys_factor": {"HSE06": 41.0, "DD-r²SCAN": 42.0, "HISS": 42.0, "r²SCAN": 36.0}}], "electron_capture": {"reaction": "v_O(+2) + e⁻ → v_O(+1)", "centre": "attractive", "energy_released_eV": {"HSE06": 1.44, "DD-r²SCAN": 1.86, "HISS": 1.58, "r²SCAN": 1.21}, "barrier_rests_on_an_extended_curve_in": "HSE06, DD-r²SCAN, HISS and r²SCAN", "barrier_on_the_curves_eV": {"HSE06": 0.02, "HISS": 0.03, "r²SCAN": 0.01}, "Marcus's_barrier_eV": {"HSE06": 0.03, "DD-r²SCAN": 0.12, "HISS": 0.04, "r²SCAN": 0.01}, "emitted_light_eV": {"HSE06": 0.32, "DD-r²SCAN": 0.69, "HISS": 0.38, "r²SCAN": 0.2}, "its_width_at_0_K_eV": {"DD-r²SCAN": 0.46}, "absorbed_light_that_frees_the_carrier_eV": {"HSE06": 2.52, "DD-r²SCAN": 2.96, "HISS": 2.72, "r²SCAN": 2.19}, "doubts_on_the_cross_section": "An attractive centre often captures much faster through its hydrogen-like states.", "direct_multiphonon_cross_section_at_300_K_cm²": {"HSE06": 8.8e-17, "DD-r²SCAN": 8.5e-18, "HISS": 6.6e-17, "r²SCAN": 1.2e-16}, "its_range_among_the_hybrids_in_decades": 1.0, "in_HSE06": {"coupling_eV_per_u½Å": 0.0006, "coupling_taken_at": "v_O(+1)", "Sommerfeld_factor_at_300_K": 13.0, "coefficient_at_300_K_cm³_per_s": 1e-09, "cross_section_cm²": {"150 K": 1.4e-16, "450 K": 6.4e-17}, "its_activation_energy_near_300_K_eV": -0.02}}, "hole_capture": {"reaction": "v_O(+1) + h⁺ → v_O(+2)", "centre": "repulsive", "energy_released_eV": {"HSE06": 3.79, "DD-r²SCAN": 4.17, "HISS": 4.31, "r²SCAN": 3.02}, "barrier_on_the_curves_eV": {"DD-r²SCAN": "over 2.5", "HISS": "over 2.5"}, "Marcus's_barrier_eV": {"HSE06": 1.65, "DD-r²SCAN": 2.02, "HISS": 2.12, "r²SCAN": 1.02}, "emitted_light_eV": {"HSE06": 2.72, "DD-r²SCAN": 3.07, "HISS": 3.18, "r²SCAN": 2.03}, "its_width_at_0_K_eV": {"HSE06": 0.44, "DD-r²SCAN": 0.44, "HISS": 0.45, "r²SCAN": 0.43}, "absorbed_light_that_frees_the_carrier_eV": {"HSE06": 4.92, "DD-r²SCAN": 5.34, "HISS": 5.51, "r²SCAN": 4.03}, "doubts_on_the_cross_section": "In HSE06 the capture releases over three times its relaxation energy, where one vibration gives far too little, and other routes usually take over.", "direct_multiphonon_cross_section_at_300_K_cm²": {"HSE06": "under 1e-24", "DD-r²SCAN": "under 1e-24", "HISS": "under 1e-24", "r²SCAN": "under 1e-24"}, "in_HSE06": {"coupling_eV_per_u½Å": 0.015, "coupling_taken_at": "v_O(+2)", "Sommerfeld_factor_at_300_K": 0.02}}, "agreement_between_methods": {"the_level_lies": {"in the gap's upper half": "HSE06, DD-r²SCAN, HISS and r²SCAN"}, "the_lower_barrier_on_the_curves_is": {"the electron's": "HSE06, DD-r²SCAN, HISS and r²SCAN"}, "the_electron's_capture_is": {"inverted": "HSE06, DD-r²SCAN, HISS and r²SCAN"}, "the_hole's_capture_is": {"inverted": "HSE06, DD-r²SCAN, HISS and r²SCAN"}, "range_of_λ_among_the_hybrids_as_percent_of_its_mean": 6}, "atoms_in_HSE06": {"orbital_that_takes_the_carrier": "By Löwdin's projections at x = 0.5 and one k-point, which can make like atoms differ, it has 20% on La3 (mostly d), 20% on La2 (mostly d), 20% on La1 (mostly d) and 19% on La4 (mostly d), and 2% on the half of the atoms that is furthest from the defect.", "bonds_and_near_distances_that_change_most_Å_from_+2_to_+1": ["La4–La2 4.239 → 4.035", "La4–La1 4.239 → 4.035", "La4–La3 4.228 → 4.035", "O4–La7 3.050 → 2.859", "La8–O4 3.050 → 2.859", "O5–La10 3.026 → 2.843", "La9–O6 3.024 → 2.843", "La6–O5 2.993 → 2.828", "La5–O6 2.991 → 2.829"], "shortest_distances_between_a_vacancy's_neighbours_Å": ["La–La 4.17 → 4.05 (3.94 in the perfect crystal)", "La–La 4.17 → 4.05 (3.94 in the perfect crystal)", "La–La 4.18 → 4.05 (3.94 in the perfect crystal)", "La–La 4.23 → 4.03 (3.85 in the perfect crystal)", "La–La 4.24 → 4.04 (3.85 in the perfect crystal)", "La–La 4.24 → 4.04 (3.85 in the perfect crystal)"], "columns": "atom | place at x = 0, in Å from the defect's middle | move to x = 1, in Å | moments at x = 0 and 1, in μB | Bader charges likewise", "nearest_atoms": ["La1 | 2.09 -1.19 0.76 | -0.06 0.03 -0.06 | 0.00 0.20 | 2.11 2.00", "La2 | -2.09 -1.19 0.76 | 0.06 0.03 -0.06 | 0.00 0.20 | 2.11 2.00", "La3 | 0.00 2.42 0.75 | 0.00 -0.07 -0.06 | 0.00 0.21 | 2.11 2.00", "O1 | 1.81 -1.03 -1.61 | 0.09 -0.05 -0.08 | 0.00 0.01 | -1.41 -1.41", "O2 | -1.81 -1.03 -1.61 | -0.09 -0.05 -0.08 | 0.00 0.01 | -1.41 -1.41", "O3 | 0.00 2.11 -1.62 | 0.00 0.09 -0.08 | 0.00 0.01 | -1.41 -1.41", "La4 | 0.00 0.02 -2.73 | 0.00 -0.01 0.14 | 0.00 0.18 | 2.12 2.04", "O4 | 0.00 -2.00 1.94 | 0.00 -0.15 0.14 | 0.00 0.01 | -1.47 -1.48", "O5 | 1.77 1.03 1.95 | 0.12 0.07 0.13 | 0.00 0.01 | -1.47 -1.48", "O6 | -1.77 1.03 1.95 | -0.12 0.06 0.13 | 0.00 0.01 | -1.47 -1.48", "La5 | -1.96 3.45 3.69 | 0.00 -0.03 -0.01 | 0.00 0.00 | 2.13 2.13", "La6 | 1.96 3.46 3.69 | 0.00 -0.03 -0.01 | 0.00 0.00 | 2.13 2.13", "La7 | -2.04 -3.42 3.70 | 0.04 0.02 -0.01 | 0.00 0.00 | 2.13 2.13", "La8 | 2.04 -3.42 3.70 | -0.04 0.02 -0.01 | 0.00 0.00 | 2.13 2.13", "La9 | -3.99 -0.03 3.71 | 0.04 0.02 -0.02 | 0.00 0.00 | 2.13 2.13", "La10 | 3.99 -0.03 3.71 | -0.04 0.02 -0.02 | 0.00 0.00 | 2.13 2.13"], "Bader_electrons_on_no_atom_in_the_whole_cell": [0.0, 0.19]}, "curves_in_HSE06": {"columns": "x | Q in u½Å | the cell's energy in eV above its own minimum, of v_O(+2) | of v_O(+1). Brackets mark a point that the curve leaves out, as one charge's electrons are changing their state there or before it, and a dash one that wasn't obtained.", "points": ["-1.75 | -6.55 | 2.605 | –", "-1.30 | -4.85 | 1.405 | –", "-0.86 | -3.21 | 0.606 | –", "-0.42 | -1.58 | 0.144 | (1.446)", "0.00 | 0.00 | 0.000 | 0.814", "0.25 | 0.94 | 0.050 | 0.466", "0.50 | 1.87 | 0.196 | 0.209", "0.75 | 2.81 | 0.437 | 0.052", "1.00 | 3.74 | 0.768 | 0.000", "1.41 | 5.27 | 1.500 | 0.140", "1.85 | 6.91 | 2.532 | 0.599", "2.30 | 8.59 | 3.843 | 1.400", "2.77 | 10.35 | 5.491 | 2.602"]}, "host_crystal": {"primitive_cell_Å": ["3.9352 0.0000 0.0000", "-1.9676 3.4080 0.0000", "0.0000 0.0000 6.1270"], "supercell_matrix": [[2, 4, 0], [2, -2, 0], [-1, -2, -2]], "nearest_image_Å": 13.6, "means_over_directions_in_r²SCAN": {"optical_permittivity": 4.45, "static_permittivity": 26.2, "mean_longitudinal_optical_phonon_meV": 64}, "masses_of_one_band_and_valley_in_HSE06": {"electron": {"density_of_states": 1.0, "harmonic_mean": 1.0}, "hole": {"density_of_states": 2.3, "harmonic_mean": 1.9}}}, "notes_on_the_results": {"notes_with_values_in_HSE06_unless_they_name_another_method": ["This v_O(+1) lies 0.12 eV above the lowest that was found at that charge, which lies on site 1 of O's 2 kinds (6 La at a mean 2.73 Å in the crystal). The level between the two charges' lowest states, which needs a change of site, is at 3.67 eV from the valence band's edge."]}, "run_times": ["HSE06 relaxation and search for lower electronic states in our DFT code, 4 runs (119 atoms): 18 to 25 s each on one H200.", "HSE06 in our DFT code: both charges' relaxations, the points of both curves, and the searches for lower electronic states (119 atoms): 138 s on one H200.", "HSE06 relaxation of the perfect supercell, and band edges in the primitive cell, in our DFT code (120 atoms): 19 s on one H200.", "HSE06 electron–phonon couplings with the band edges in our DFT code (119 atoms): 162 s on one H200.", "DD-r²SCAN in our DFT code: both charges' relaxations, the points of both curves, and the searches for lower electronic states (119 atoms): 226 s on one H200.", "DD-r²SCAN relaxation of the perfect supercell, and band edges in the primitive cell, in our DFT code (120 atoms): 19 s on one H200.", "HISS in our DFT code: both charges' relaxations, the points of both curves, and the searches for lower electronic states (119 atoms): 178 s on one H200.", "HISS relaxation of the perfect supercell, and band edges in the primitive cell, in our DFT code (120 atoms): 31 s on one H200.", "r²SCAN in our DFT code: both charges' relaxations, the points of both curves, and the searches for lower electronic states (119 atoms): 684 s on 32 vCPUs (AMD EPYC).", "r²SCAN relaxation of the perfect supercell, and band edges in the primitive cell, in our DFT code (120 atoms): 18 s on 32 vCPUs (AMD EPYC)."]}